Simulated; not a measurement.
{"layers_of": "NH3", "formula": "H3N", "series": "Only the coverage changes.", "face": "TiSi(210)", "about": "Part of a network of reactions for the thermal atomic layer deposition of TiSi on itself. The slab was cut from the crystal at rev-vdW-DF2's lattice (a = 6.520, b = 3.632, c = 4.994 Å), and is 8.2 Å thick, with its lowest 56% of atoms held and Si outermost. In rev-vdW-DF2 it had the lowest surface energy of 38 endings of 9 low-index faces that aren't polar, each in its smallest cell, at chemical potentials midway between those of the film's equilibria with its two neighbouring solids. In rev-vdW-DF2's tests of this slab with Cl, CO and an adatom, a finer k-mesh than the energies' moved an energy of adsorption by up to 0.005 eV (0.3%), a wider cell (where the site was the same) by 0.006 eV (0.4%), and more held layers by 0.03 eV (1.6%), where the percentages are of those energies' mean size.", "method": "Plane-wave PAW DFT in our DFT code. rev-vdW-DF2 made the structures and vibrations, from starts that learned potentials proposed, and r²SCAN+rVV10, optB88-vdW and RPBE are single points on those structures. optB88-vdW is close kin to rev-vdW-DF2, so their agreement shows little. RPBE has no dispersion, so it binds large fragments too weakly, to the slab and to each other. A star marks what is adsorbed. Energies are electronic, with no zero-point energy unless they say so. PET-MAD ran with D3 dispersion. The slab is Ti32Si32, with its lowest 36 atoms held, in a cell of 0.97 nm² by 25 Å, with a dipole correction. Its k-mesh is 2×2 shifted for structures and 3×3 shifted for energies, which are extrapolated from a Gaussian smearing of 0.2 eV. Each energy had a search for lower electronic states. rev-vdW-DF2's also tested for a magnet, and the other methods have spin only where it found one. Each layer is the lowest that was found with every copy whole and touching the slab, and with no atom of the slab over about 1.8 Å from its site. It has to repeat with the cell, so an order that doesn't fit is missed. Copies may not come within bonding distance, of about 1.25 single bonds, except by metal, Si or B atoms, or as bare P. Nothing here tests a layer against breaking up, or against a compound of the film.", "known_errors": ["Against 9 binding energies of H, O and small molecules on Ru, Rh and Ir, derived from measurements, the mean absolute error was 0.33 eV (29% of the mean size) in rev-vdW-DF2, 0.49 (43%) in r²SCAN+rVV10, 0.33 (29%) in optB88-vdW and 0.29 (25%) in RPBE. In rev-vdW-DF2, all of them were too strong. RPBE's error is mostly that of NH₃ and two alkanes, which it binds too weakly or not at all. In rev-vdW-DF2, 7 differences between them of over 0.2 eV (0.61 on average) were 25% off, and 100% had the right sign. So rev-vdW-DF2 missed our pass mark (0.2 eV and 25%, with differences under 50% off and 85% right in sign). Trends between faces are barely tested. No measured case had a halogen, a precursor or a large ligand, or was on Mo or a compound.", "Against the 7 densest layers seen in vacuum on Ru and Rh, the mean absolute error was 0.10 of a layer (17% of the mean size) in rev-vdW-DF2, 0.14 (23%) in r²SCAN+rVV10, 0.10 (17%) in optB88-vdW and 0.08 (14%) in RPBE. Ours end where one more molecule binds by under 30 kT, partly at assumed temperatures, and Cl's and Br's were 56% and 31% too dense in rev-vdW-DF2, though slow sticking may limit the measured ones. Against 2 measured falls of binding with coverage on Ru, the mean absolute error was 0.18 eV (41% of the mean size) in rev-vdW-DF2, 0.15 (34%) in r²SCAN+rVV10, 0.18 (40%) in optB88-vdW and 0.07 (16%) in RPBE. So rev-vdW-DF2 met our pass mark (20% in the layers, and 0.2 eV and 50% in the falls). No measured case was of a large ligand, or on Mo or a compound.", "For 42 random fragments and faces, a search twice as long from another seed differed by 0.010 eV a copy on average over 216 counts (4% of their mean change with coverage), and 0.24 at worst, where no atom of the slab had moved by over 0.8 Å. Where one had, it was 0.037 eV a copy on average over 69 counts (11% of their mean change with coverage), and 0.23 at worst.", "In 54 random cases with no spin in the narrower cells, VASP's r²SCAN+rVV10 gave the changes in a copy's mean energy with coverage within 0.011 eV of this program's on average (2.4% of their mean size), and 0.05 eV at worst."], "search": "At each count the learned potential PET-MAD began 64 to 96 relaxations, of ordered and random arrangements and of changes to the lowest. Another learned potential also ranked the lowest, with short anneals. DFT relaxed up to 4 of each count, and a lower one may exist.", "reaction": "NH3(g) → NH3*", "how_to_read": "A further copy's energy is the mean for those added since the row before. Structures have z from the clean slab's highest atom, and leave out H. Distances between copies leave out H. Only the last listed copy vibrates, with everything else still, and it needn't be a typical one.", "clean_face_in_rev-vdW-DF2": {"sides_Å": [[10.96, 0.0], [-4.55, 8.89]], "repeats_of_its_smallest_cell": 2, "work_function_eV": 4.59, "highest_atoms_Å": "Si 6.18 3.92 -0.66; Si 3.90 8.36 -0.66; Si 1.31 2.72 -0.66; Si -0.97 7.17 -0.66; Ti 3.59 3.91 -0.83; Ti 1.31 8.36 -0.83; Ti -0.22 0.63 -0.83; Ti -2.49 5.07 -0.83; Ti 5.59 6.35 -0.42; Ti 7.86 1.90 -0.42; Ti 0.66 5.27 -0.41; Ti 2.94 0.82 -0.42; Si 2.96 6.28 0.00; Si 5.24 1.83 0.00; Si -0.94 3.18 0.00; Si -3.21 7.63 0.00"}, "layers": [{"copies": 1, "per_nm²": 1.0, "each_further_copy_eV": {"rev-vdW-DF2": -1.2, "r²SCAN+rVV10": -1.3, "optB88-vdW": -1.21, "RPBE": -0.77, "range": "0.53 eV, 47% of their mean size (0.10 eV without RPBE)", "signs": "agree"}, "in_rev-vdW-DF2": {"copies_by_their_bonds": {"N to 1 Ti": 1}, "bonds_to_the_slab_Å": {"N–Ti": "2.26"}, "mean_bader_charge_e": 0.05, "work_function_eV": 3.73, "largest_move_of_a_slab_atom_Å": 0.15, "the_last_copy's_wavenumbers_cm-1": "81 88 143 305 512 533 1146 1585 1585 3341 3452 3460", "structure_Å": "N 2.75 0.94 1.99"}}, {"copies": 2, "per_nm²": 2.1, "each_further_copy_eV": {"rev-vdW-DF2": -1.05, "r²SCAN+rVV10": -1.13, "optB88-vdW": -1.06, "RPBE": -0.61, "range": "0.52 eV, 54% of their mean size (0.08 eV without RPBE)", "signs": "agree"}, "mean_of_all_copies_eV": {"rev-vdW-DF2": -1.13, "r²SCAN+rVV10": -1.21, "optB88-vdW": -1.14, "RPBE": -0.69}, "in_rev-vdW-DF2": {"copies_by_their_bonds": {"N to 1 Ti": 2}, "bonds_to_the_slab_Å": {"N–Ti": "2.27"}, "to_the_nearest_other_copy_Å": "5.21", "mean_bader_charge_e": 0.02, "work_function_eV": 3.06, "largest_move_of_a_slab_atom_Å": 0.14, "the_last_copy's_wavenumbers_cm-1": "71 89 139 301 500 524 1113 1577 1580 3336 3457 3462", "structure_Å": "N 2.74 0.97 1.97; N 5.58 6.07 1.97"}}, {"copies": 3, "per_nm²": 3.1, "each_further_copy_eV": {"rev-vdW-DF2": -0.92, "r²SCAN+rVV10": -0.98, "optB88-vdW": -0.94, "RPBE": -0.47, "range": "0.51 eV, 62% of their mean size (0.06 eV without RPBE)", "signs": "agree"}, "mean_of_all_copies_eV": {"rev-vdW-DF2": -1.06, "r²SCAN+rVV10": -1.14, "optB88-vdW": -1.07, "RPBE": -0.62}, "in_rev-vdW-DF2": {"copies_by_their_bonds": {"N to 1 Ti": 3}, "bonds_to_the_slab_Å": {"N–Ti": "2.27 to 2.28"}, "to_the_nearest_other_copy_Å": "4.97 to 5.21", "mean_bader_charge_e": 0.0, "work_function_eV": 2.55, "largest_move_of_a_slab_atom_Å": 0.13, "the_last_copy's_wavenumbers_cm-1": "83 96 143 296 482 517 1080 1572 1575 3327 3451 3461", "structure_Å": "N 5.59 6.06 1.96; N 2.73 0.97 1.97; N 0.41 5.42 1.97"}}, {"copies": 4, "per_nm²": 4.1, "each_further_copy_eV": {"rev-vdW-DF2": -0.85, "r²SCAN+rVV10": -0.89, "optB88-vdW": -0.86, "RPBE": -0.39, "range": "0.50 eV, 67% of their mean size (0.04 eV without RPBE)", "signs": "agree"}, "mean_of_all_copies_eV": {"rev-vdW-DF2": -1.01, "r²SCAN+rVV10": -1.08, "optB88-vdW": -1.02, "RPBE": -0.56}, "in_rev-vdW-DF2": {"copies_by_their_bonds": {"N to 1 Ti": 4}, "bonds_to_the_slab_Å": {"N–Ti": "2.28"}, "to_the_nearest_other_copy_Å": "4.99", "mean_bader_charge_e": -0.02, "work_function_eV": 2.22, "largest_move_of_a_slab_atom_Å": 0.12, "the_last_copy's_wavenumbers_cm-1": "77 87 140 293 480 509 1060 1565 1569 3321 3445 3457", "structure_Å": "N 2.68 1.01 1.96; N 0.40 5.46 1.96; N 7.87 1.58 1.96; N 5.59 6.03 1.96"}}, {"copies": 5, "per_nm²": 5.1, "each_further_copy_eV": {"rev-vdW-DF2": -0.13, "r²SCAN+rVV10": -0.12, "optB88-vdW": -0.15, "RPBE": 0.48, "range": "0.63 eV, 286% of their mean size (0.03 eV without RPBE)", "signs": "differ, but only by RPBE's"}, "mean_of_all_copies_eV": {"rev-vdW-DF2": -0.83, "r²SCAN+rVV10": -0.89, "optB88-vdW": -0.84, "RPBE": -0.35}, "in_rev-vdW-DF2": {"copies_by_their_bonds": {"N to 1 Ti": 5}, "bonds_to_the_slab_Å": {"N–Ti": "2.29 to 2.40"}, "to_the_nearest_other_copy_Å": "3.23 to 4.72", "mean_bader_charge_e": -0.05, "work_function_eV": 2.15, "largest_move_of_a_slab_atom_Å": 0.12, "the_last_copy's_wavenumbers_cm-1": "150 209 244 267 416 467 977 1551 1583 3253 3385 3428", "structure_Å": "N 7.86 1.47 1.95; N 5.41 6.35 1.98; N 2.63 1.10 1.95; N 0.61 5.36 1.99; N 8.33 5.00 1.67"}}, {"copies": 6, "per_nm²": 6.2, "each_further_copy_eV": {"rev-vdW-DF2": -0.12, "r²SCAN+rVV10": -0.11, "optB88-vdW": -0.14, "RPBE": 0.5, "range": "0.64 eV, 294% of their mean size (0.03 eV without RPBE)", "signs": "differ, but only by RPBE's"}, "mean_of_all_copies_eV": {"rev-vdW-DF2": -0.71, "r²SCAN+rVV10": -0.76, "optB88-vdW": -0.73, "RPBE": -0.21}, "in_rev-vdW-DF2": {"copies_by_their_bonds": {"N to 1 Ti": 6}, "bonds_to_the_slab_Å": {"N–Ti": "2.31 to 2.43"}, "to_the_nearest_other_copy_Å": "3.20 to 3.55", "mean_bader_charge_e": -0.07, "work_function_eV": 2.13, "largest_move_of_a_slab_atom_Å": 0.14, "the_last_copy's_wavenumbers_cm-1": "144 212 247 265 416 462 971 1553 1580 3249 3385 3429", "structure_Å": "N 7.89 1.41 1.94; N 5.45 6.59 2.00; N 2.76 0.75 1.98; N 0.46 5.53 1.96; N 8.23 4.94 1.69; N 3.47 3.86 1.67"}}, {"copies": 7, "per_nm²": 7.2, "each_further_copy_eV": {"rev-vdW-DF2": -0.01, "r²SCAN+rVV10": 0.0, "optB88-vdW": -0.03, "RPBE": 0.68, "range": "0.71 eV, 394% of their mean size (0.03 eV without RPBE)", "signs": "too near zero to tell"}, "mean_of_all_copies_eV": {"rev-vdW-DF2": -0.61, "r²SCAN+rVV10": -0.65, "optB88-vdW": -0.63, "RPBE": -0.08}, "in_rev-vdW-DF2": {"copies_by_their_bonds": {"N to 1 Ti": 7}, "bonds_to_the_slab_Å": {"N–Ti": "2.32 to 2.42"}, "to_the_nearest_other_copy_Å": "3.17 to 3.22", "mean_bader_charge_e": -0.08, "work_function_eV": 2.16, "largest_move_of_a_slab_atom_Å": 0.12, "the_last_copy's_wavenumbers_cm-1": "154 207 227 279 403 452 972 1548 1580 3241 3378 3396", "structure_Å": "N 2.72 1.16 1.96; N 0.77 5.04 2.01; N 8.42 5.06 1.65; N 10.55 0.48 1.66; N 7.72 1.85 1.98; N 5.40 6.04 1.97; N 1.07 8.23 1.68"}}, {"copies": 8, "per_nm²": 8.2, "each_further_copy_eV": {"rev-vdW-DF2": 0.09, "r²SCAN+rVV10": 0.09, "optB88-vdW": 0.08, "RPBE": 0.88, "range": "0.80 eV, 281% of their mean size (0.01 eV without RPBE)", "signs": "agree"}, "mean_of_all_copies_eV": {"rev-vdW-DF2": -0.53, "r²SCAN+rVV10": -0.56, "optB88-vdW": -0.54, "RPBE": 0.04}, "in_rev-vdW-DF2": {"copies_by_their_bonds": {"N to 1 Ti": 8}, "bonds_to_the_slab_Å": {"N–Ti": "2.35 to 2.40"}, "to_the_nearest_other_copy_Å": "3.12 to 3.13", "mean_bader_charge_e": -0.1, "work_function_eV": 2.21, "largest_move_of_a_slab_atom_Å": 0.12, "the_last_copy's_wavenumbers_cm-1": "152 186 234 283 378 436 1059 1562 1594 3246 3358 3394", "structure_Å": "N -0.38 0.56 1.64; N 1.16 8.26 1.64; N 0.54 5.22 1.99; N 7.75 1.84 1.99; N 8.31 5.01 1.64; N 5.48 6.28 1.99; N 3.44 3.82 1.64; N 2.82 0.77 1.99"}}], "denser_layers": "With 9 copies PET-MAD's relaxations left no such layer: a copy rose out of contact with the slab (32 starts). DFT didn't try that count. So the last row is where the search ended, and a real layer may saturate before or after it.", "whether_the_methods_agree_on_further_copies": {"margin_eV": 0.05, "on_each_member's_sign": {"agree": 5, "disagree": 2, "too_close_to_tell": 1}, "on_each_pair's_order": {"agree": 27, "disagree": 0, "too_close_to_tell": 1}}, "at_equilibrium": {"about": "Which of these counts, or none, has the lowest free energy under 10 Pa of NH3 as an ideal gas. Every copy is given the last one's harmonic vibrations, or the nearest row's where that copy isn't bound as most are, with modes under 50 cm⁻¹ raised to that. The entropy of their arrangement is left out, so it's rough, and it says nothing of how fast the layer forms, or of whether it reacts instead.", "°C": [200, 300, 400], "copies": {"rev-vdW-DF2": [1, 0, 0], "r²SCAN+rVV10": [2, 0, 0], "optB88-vdW": [1, 0, 0], "RPBE": [0, 0, 0]}, "the_next_lowest_in_rev-vdW-DF2": ["2, at +0.05 eV a cell", "1, at +0.15 eV a cell", "1, at +0.36 eV a cell"]}, "run_times": ["a search for a fragment's layers with the learned potential PET-MAD (104 atoms): 1,566 s on 16 vCPUs (AMD EPYC).", "anneals by molecular dynamics, and relaxations with a learned potential, and not DFT, 8 runs (68 to 96 atoms): 81 to 195 s each on one shared H100.", "relaxations with a learned potential, and not DFT, 8 runs (68 to 96 atoms): 1 to 2 s each on one shared H100.", "rev-vdW-DF2 relaxation of a slab in our DFT code, 19 runs (64 to 96 atoms): 47 to 256 s each on 16 vCPUs (AMD EPYC, Intel Xeon).", "rev-vdW-DF2 single point on a slab in our DFT code, with a search for lower electronic states, 10 runs (64 to 96 atoms): 60 to 743 s each on 16 vCPUs (AMD EPYC, Intel Xeon).", "r²SCAN+rVV10 single point on a slab in our DFT code, with a search for lower electronic states, 9 runs (64 to 96 atoms): 95 to 382 s each on 16 vCPUs (AMD EPYC, Intel Xeon).", "optB88-vdW single point on a slab in our DFT code, with a search for lower electronic states, 9 runs (64 to 96 atoms): 29 to 83 s each on 16 vCPUs (AMD EPYC, Intel Xeon).", "RPBE single point on a slab in our DFT code, with a search for lower electronic states, 9 runs (64 to 96 atoms): 19 to 93 s each on 16 vCPUs (AMD EPYC, Intel Xeon).", "rev-vdW-DF2 force constants of an adsorbate by finite differences in our DFT code, 8 runs (68 to 96 atoms): 198 to 434 s each on 16 vCPUs (AMD EPYC, Intel Xeon)."]}